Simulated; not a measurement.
{"formula": "TbCr4Al8", "space_group": "I4/mmm", "property": "magnetic ordering temperature, exchange couplings and magnons", "method": {"name": "r²SCAN linear response, with a classical Monte Carlo", "program": "Our DFT code and UppASD 6.0.2"}, "notes": ["The spins are turned slightly, with all the electrons free to relax, and the energy is mapped on E = −Σ J e·e over pairs of unit vectors, so a positive J favours parallel spins.", "The Curie–Weiss temperature is much rougher than an ordering temperature, and can have the wrong sign where couplings compete.", "A coupling's neighbours are the number of such pairs that an atom of its first site has, on average.", "The remaining notes are on the crystal's structure and ground state.", "Tb is calculated as trivalent, with its 4f electrons held in the core, so their moment and levels are left out. Its PAW file is pslibrary's, regenerated with an added f projector that was set by agreement with VASP.", "r²SCAN can give a metal moments that are too large, or that the real one lacks, and can choose the wrong order."], "caution": "Some of these results are doubtful; see the notes after them.", "structure": {"cell": {"a": 9.017, "c": 5.19}, "sites": [["Tb", "2a", 0, 0, 0], ["Cr", "8f", 0.25, 0.25, 0.25], ["Al", "8i", 0.3488, 0, 0], ["Al", "8j", 0.2745, 0.5, 0]], "relaxed_in": "r²SCAN", "starting_structure": "a calculated one from the Materials Project"}, "values": {"neel_temperature_without_4f_moments_K": 1720, "mean_field_temperature_without_4f_moments_K": 2580, "curie_weiss_temperature_without_4f_moments_K": -1500, "model_keeps_the_order": true, "magnon_bandwidth_meV": 561, "fastest_magnon_speed_km_per_s": 130, "mean_spins_with_what_they_induce_μB": {"Cr": 2.98}, "chief_couplings": [{"pair": "Cr–Cr", "distance_Å": 2.59, "neighbours": 2, "spins": "opposed", "J_meV": -206.2}, {"pair": "Cr–Cr", "distance_Å": 4.51, "neighbours": 4, "spins": "parallel", "J_meV": 34.3}, {"pair": "Cr–Cr", "distance_Å": 5.2, "neighbours": 4, "spins": "opposed", "J_meV": -10.8}, {"pair": "Cr–Cr", "distance_Å": 5.2, "neighbours": 6, "spins": "67% opposed", "J_meV": -6.9}, {"pair": "Cr–Cr", "distance_Å": 6.38, "neighbours": 2, "spins": "parallel", "J_meV": 9.9}, {"pair": "Cr–Cr", "distance_Å": 6.38, "neighbours": 2, "spins": "parallel", "J_meV": -8.0}, {"pair": "Cr–Cr", "distance_Å": 6.88, "neighbours": 4, "spins": "opposed", "J_meV": -13.9}, {"pair": "Cr–Cr", "distance_Å": 6.88, "neighbours": 12, "spins": "33% opposed", "J_meV": -0.4}, {"pair": "Cr–Cr", "distance_Å": 8.22, "neighbours": 4, "spins": "parallel", "J_meV": 5.1}, {"pair": "Cr–Cr", "distance_Å": 8.22, "neighbours": 4, "spins": "parallel", "J_meV": 1.5}]}, "ground_state": {"method": "r²SCAN", "program": "our DFT code", "energy_above_hull_meV_per_atom": 0, "magnetic_order_without_4f_moments": "antiferromagnetic"}, "notes_on_the_results": {"notes": ["In this calculation it is a metal. The 4f spins of Tb are left out, since those electrons are held in the core. So these results are for the other spins alone. In the real crystal the 4f spins couple to those, which can change the order, its temperature and its magnons, most where the other spins' own couplings are weak.", "All of one atom's couplings add up to: Cr +668 meV. In such a sum each counts as positive where it favours this order. The model fades them out between 12 and 24 Å, and each sum is of the faded ones, though the chief couplings are given whole. In the model, parallel spins lie 528 meV per spin above this order, with the structure held.", "In the model this order is stable against every small turn, so no spiral, canting or other order lies lower.", "The magnons are from linear spin-wave theory without anisotropy. The higher magnons would be broadened by the electrons' spin flips.", "The response is on a k-mesh of 250 points, with a smearing of 0.1 eV.", "A metal's distant couplings converge slowly. In our test on 142 metals of up to 16 atoms, by the force theorem, a k-mesh 1.5 times as fine, with the couplings faded out by 36 Å, changed the mean-field temperature by a median 1%. It changed those stiffnesses and magnon speeds that we would give as values by a median 3%, and one in ten by over 14%, and it reversed the order's stability against small turns in 9 of the metals."]}, "run_times": {"this_property": ["Our DFT code, r²SCAN single point (26 atoms, 54 k-points, spin-polarised, light settings): 21 s on 4 vCPUs (AMD EPYC).", "Our DFT code, r²SCAN single point with exchange couplings (26 atoms, 250 k-points, spin-polarised): 8.8 min on 16 vCPUs (Intel Xeon).", "UppASD, classical Heisenberg Monte Carlo temperature scan with the model's ground state and spin waves (8 spins and 4,424 couplings per cell, supercells of some thousands of spins): 4.3 min on 4 vCPUs (AMD EPYC).", "Together these used 2.7 vCPU-hours."]}}